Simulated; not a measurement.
{"formula": "KOH", "space_group": "P2_1/c", "property": "an error bar on a formation energy", "method": {"name": "BEEF-vdW's ensemble, starting from the crystal as relaxed in r²SCAN", "program": "VASP 6.6.1", "settings": {"compare": "elements"}, "run_in": "BEEF-vdW", "as_run": ["Energies in BEEF-vdW, by VASP. Each spread is one standard deviation over its ensemble of functionals, with the structures and densities held.", "The crystal was relaxed again in BEEF-vdW, and its volume grew by 16.5%."], "by_quantity": ["formation energy: BEEF-vdW, with its ensemble's spread"], "in_general": "The crystal, its elements and competing phases are relaxed in BEEF-vdW, which has an ensemble of variants (Wellendorff et al., 2012). All variants are GGAs with the same dispersion, so their spread misses shared errors. Of our 124 nonmagnetic compounds, 65% had a measured enthalpy within one spread. BEEF-vdW's formation enthalpies averaged 0.18 eV per atom too shallow for insulators, 0.12 for carbides, nitrides and borides, and about right for intermetallics. VASP gives the energies, their parts, forces and stresses, and ASE makes the ensemble's members from the parts. Our own scripts step the structures to their minima, take differences between phases, and work out the members' spread and shares.", "caveats": ["When hot, KOH is cubic, with its OH ions oriented at random. This is an ordered monoclinic form."]}, "notes": ["Energies in BEEF-vdW, by VASP. Each spread is one standard deviation over its ensemble of functionals, with the structures and densities held.", "It wasn't set against any competing phase."], "caution": "Some of these results are doubtful; see the notes after them.", "structure": {"cell": {"a": 5.609, "b": 3.967, "c": 7.843, "beta": 110.88}, "sites": [["K", "4e", 0.2201, 0.2486, 0.4308], ["O", "4e", 0.2889, 0.7309, 0.1997], ["H", "4e", 0.4318, 0.6129, 0.733]], "relaxed_in": "r²SCAN", "starting_structure": "a measured one, of the deuterated compound, from the Crystallography Open Database"}, "values": {"formation_energy_in_BEEF-vdW_in_eV_per_atom": "-1.343 (relaxed again to an a axis 12% longer than its ground state's)", "spread_of_the_formation_energy_over_BEEF-vdW's_ensemble_in_eV_per_atom": "0.149 (relaxed again to an a axis 12% longer than its ground state's)"}, "notes_on_the_results": {"notes": ["The crystal was relaxed again in BEEF-vdW, and its volume grew by 16.5%.", "Formation energy: −1.343 eV per atom, with a spread of 0.149, from bcc K (space group Im-3m), O₂ molecules and H₂ molecules.", "In BEEF-vdW the crystal relaxed again to an a axis 12% longer than its ground state's. So a difference from a value for the ground state's structure may be partly the structure's."], "on_the_method": {"uncertainty_of_the_calculation": {"formation energy": "0.15 eV per atom"}}}, "run_times": {"this_calculation": ["VASP, BEEF-vdW single point, 2 runs (12 atoms): 31 s (36 k-points, light settings) and 60 s (120 k-points) on 16 vCPUs.", "The learned potential PET-OMat, finite-difference Hessian to precondition DFT's relaxation, 2 runs (12 atoms): 10 to 13 s each on 4 vCPUs.", "VASP, BEEF-vdW relaxation, 2 runs (12 atoms): 63 s (32 k-points, 3 steps) and 6.6 min (36 k-points, 18 steps) on 16 vCPUs (Intel Xeon).", "VASP, BEEF-vdW single point with its error ensemble, 4 runs: from 21 s (1 atom, 12×12×12 k-mesh) to 4.4 min (2 atoms, 1 k-point, spin-polarised) on 16 vCPUs, summing to 8.3 min.", "Together these used 4.7 vCPU-hours."]}}